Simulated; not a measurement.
{"property": "capture of carriers at a defect's level", "host": "bixbyite In₂O₃", "formula": "In2O3", "space_group": "Ia-3", "defect": "Zn on a site of In next to Zn on a site of In", "symbol": "Zn_In–Zn_In", "level": "(-1/-2)", "lies_on": "site 1 of In's 2 kinds (6 O at a mean 2.18 Å in the crystal) and site 2 of In's 2 kinds (6 O at a mean 2.19 Å in the crystal)", "series": ["Capture at the levels of Zn_In–Zn_In in bixbyite In₂O₃", "Capture at the (-1/-2) level of Zn_In in bixbyite In₂O₃, alone and with a neighbouring defect"], "method": "Every value is calculated by DFT, and not measured, in our plane-wave PAW DFT code. Each is under its method's name: the screened hybrid HSE06; DD-r²SCAN, which is r²SCAN with a share of 1/ε∞ = 0.232 of unscreened exact exchange; the middle-range hybrid HISS; or plain r²SCAN, whose gap is too narrow. The cell has 160 sites, on r²SCAN's lattice, with one mean-value k-point and smooth cutoffs centred on 510 eV (HSE06 and HISS) and 540 eV (DD-r²SCAN and r²SCAN). Each charge's start came from a search of many sites, shapes and spins in r²SCAN and HSE06, on an earlier build. HSE06 relaxed those starts. To find two states that a downhill path joins, one charge's structure is then given the other charge and relaxed. Each method relaxed both states at those spins, and followed each along the line through the minima, with closed shells kept unpolarised. Lower electronic states were searched for at both minima's structures, and not at the other points. The points take a looser SCF tolerance than the default, which moved a test's energy by under 0.2 meV. Where the carrier leaves its orbital on the defect, the difference of the two curves is extended as a straight line. Levels have Kumagai and Oba's correction (Phys. Rev. B 89, 195205), and count from that method's own band edges. The ions beyond the cell are added, as a second vibration that a point charge displaces, to the relaxation energies, Huang–Rhys factors, light, barriers and cross-sections. Cross-sections follow Alkauskas, Yan and Van de Walle (Phys. Rev. B 90, 075202), on each method's anharmonic curves. All take HSE06's electron–phonon coupling with the bands within 26 meV of the edge, uncorrected for the cell's charge, and a point charge's Sommerfeld factor at HSE06's harmonic mean mass. That analysis is by our own code. There is no spin–orbit coupling, dispersion term, vibrational entropy or narrowing of the gap by vibrations.", "lab_check": {"result": "This kind missed most of the marks that were set before it was compared with measurements. Only its levels passed. The figures are HSE06's, mostly for Si, Ge and GaN, and no gate oxide or silicon nitride was checked.", "levels": "Passed in HSE06 and DD-r²SCAN, and missed in the other two. 55 of 57 were found, and missed by 0.13 eV on average (10% of the gap), and by up to 0.67. DD-r²SCAN's missed by 0.13, HISS's by 0.18 and r²SCAN's by 0.28. Differences within a host missed by 0.14 eV, which is 90% of their mean size, though those over 0.2 eV had the right sign in 93% of pairs. The only three in oxides (Ga₂O₃ and ZnO) were all about 0.4 eV too shallow (34 to 71% of their depth). HSE06's gaps of GaN and AlN are 8% too narrow, and the other hybrids' 5 to 16% too wide. Oxides' gaps may be further off.", "relaxation_energies": "Missed. 20 were too large by 0.17 eV on average (53% of the measured mean), as an offset and not a factor, and the other hybrids' were larger still. In GaN about 0.07 eV of that comes from how the measured ones are defined. Changes within a host were good to 28%, and those over 0.1 eV had the right sign in 96% of pairs. Ten phonon energies were 37% too low, largely as they leave out the ions beyond the cell.", "light": "Missed. All 16 energies were too low, by 0.45 eV on average (17%; DD-r²SCAN's missed by 12% and HISS's by 11%) and by up to 1.3 in ZnO, though changes over 0.2 eV within a host all had the right sign. Ten widths in GaN were within 11% on average, but their order was unreliable.", "cross_sections": "Missed badly. 30 of 44 got a value. The 16 that release under three times their relaxation energy were off by a median factor of 10, and by up to 10⁵. The other 14 were off by a median factor of about 6,000, and by up to 10¹⁰ or more, nearly all too low, as were all 7 at attractive centres.", "barriers": "Missed. The cross-sections' own had a value for only 11, which missed by 0.02 eV on average, or as much as their size. Of the 16 classical barriers on the curves, 8 were under 0.1 eV, and the rest were 0.12 to 2.3 eV. So a high barrier or a small cross-section here doesn't show that the real capture is slow."}, "known_error": "A random sample, of 69 levels of 25 defects, was repeated in HSE06 in a cell about twice as large, at one k-point. In gaps over 2 eV the levels moved by 0.3% of the gap on average, the relaxation energies by 1.5% of their mean and the barriers by 5% of theirs. In narrower gaps those were 1.3%, 7% and 27%, the last mostly in a few cases. Cross-sections typically moved under twofold, but at worst by over 10⁵ (in Ge). By the later, fuller set of those repeats, about one in nine distances between the minima, and one in seven Huang–Rhys factors, moved by 10% or more. Searching 26 crossings in all coordinates changed their barriers by about 20% of their mean, and lowered 5 by over 0.1 eV. In a small cell, VASP's HSE06 repeated 172 sums of the two relaxation energies to 0.3% of their mean in the wider gaps, and to 0.5% in the narrower. In one more it ended in another electronic state, and was 55% higher. A barrier that rests on an extended curve is rough. Searching 61 defects again, with three times the random moves, found a lower state at 7 of their 183 stable charges (4%).", "definitions": "Q is the mass-weighted distance along the straight line from the higher charge's minimum (x = 0) to the lower's (x = 1). A charge's relaxation energy is its energy at the other's structure above its own minimum. Its phonon energy is from the cell's curvature along Q about that minimum, and its Huang–Rhys factor counts the phonons in its relaxation. A barrier on the curves is the least classical energy at which the two states meet, with the carrier at its band's edge. Tunnelling or a crossing off the line can make a real activation energy far lower, and a repulsive centre's field adds to it. Marcus's is (released − λ)²/4λ, for the mean relaxation energy λ, where the two are within twofold. A capture is inverted if it releases more than the final charge's relaxation energy. Light's energies are vertical ones, between the level and that band's edge. They're given where they lie in the gap and both charges keep the carrier on the defect, and don't show that it glows. A width is at half height, for a Gaussian. It takes one vibration along the line for all those in the cell, and so is narrower than they would give wherever soft and stiff ones both take part. A cross-section is for direct capture by many phonons alone, into one final structure, and is the coefficient over √(3kT/m), with the density-of-states mass. It leaves out capture through excited or hydrogen-like states, other vibrations, Auger capture and light, so a real one can be far larger. The carrier is taken to be in its band, though many oxides trap holes by themselves. A host's atom between the sites, with an empty site beside it, has sometimes just swung aside by about 1 Å, with its bonds whole. A small v is a vacancy.", "notes_with_values_in_HSE06_unless_they_name_another_method": ["In this host HSE06 traps a hole with no defect, about 0.12 eV from its band's edge. So a defect binds one only by as much as its level is deeper than that.", "Some of these results are doubtful; see the notes after them."], "band_gap_eV": {"HSE06": 2.6, "DD-r²SCAN": 3.52, "HISS": 3.55, "r²SCAN": 1.67}, "level_above_valence_band_eV": {"HSE06": 1.41, "DD-r²SCAN": 1.97, "HISS": 1.93, "r²SCAN": 1.01}, "distance_between_the_minima_u½Å": {"HSE06": 3.43, "DD-r²SCAN": 3.79, "HISS": 4.14, "r²SCAN": 1.45}, "longest_move_of_an_atom_Å": {"HSE06": 0.25, "DD-r²SCAN": 0.28, "HISS": 0.33, "r²SCAN": 0.12}, "part_of_each_relaxation_energy_from_ions_beyond_the_cell_eV": 0.22, "states": [{"charge": -1, "net_spin_μB": 1, "structure_in_HSE06": "One Zn lies on a 6-fold site of In, with 6 O at 2.07 to 2.26 Å. One Zn lies on a 6-fold site of In, with 6 O at 2.05 to 2.59 Å. Those two atoms are 4.11 Å apart.", "relaxation_energy_eV": {"HSE06": 0.74, "DD-r²SCAN": 0.94, "HISS": 1.18, "r²SCAN": 0.45}, "phonon_energy_meV": {"HSE06": 23, "DD-r²SCAN": 24, "HISS": 25, "r²SCAN": 32}, "Huang_Rhys_factor": {"HSE06": 25.0, "DD-r²SCAN": 33.0, "HISS": 42.0, "r²SCAN": 10.0}}, {"charge": -2, "net_spin_μB": 0, "structure_in_HSE06": "One Zn lies on a 6-fold site of In, with 6 O at 2.04 to 2.31 Å. One Zn lies on a 6-fold site of In, with 6 O at 2.12 to 2.25 Å. Those two atoms are 3.70 Å apart.", "relaxation_energy_eV": {"HSE06": 1.21, "DD-r²SCAN": 1.35, "HISS": 1.47, "r²SCAN": 0.53}, "phonon_energy_meV": {"HSE06": 29, "DD-r²SCAN": 29, "HISS": 29, "r²SCAN": 35}, "Huang_Rhys_factor": {"HSE06": 37.0, "DD-r²SCAN": 42.0, "HISS": 46.0, "r²SCAN": 12.0}}], "electron_capture": {"reaction": "Zn_In–Zn_In(-1) + e⁻ → Zn_In–Zn_In(-2)", "centre": "repulsive", "energy_released_eV": {"HSE06": 1.19, "DD-r²SCAN": 1.54, "HISS": 1.62, "r²SCAN": 0.66}, "barrier_on_the_curves_eV": {"HSE06": 0.0, "DD-r²SCAN": 0.01, "HISS": 0.0, "r²SCAN": 0.01}, "Marcus's_barrier_eV": {"HSE06": 0.01, "DD-r²SCAN": 0.03, "HISS": 0.02, "r²SCAN": 0.01}, "emitted_light_eV": {"DD-r²SCAN": 0.2, "HISS": 0.15, "r²SCAN": 0.13}, "absorbed_light_that_frees_the_carrier_eV": {"HSE06": 1.93, "DD-r²SCAN": 2.49, "HISS": 2.8, "r²SCAN": 1.11}, "direct_multiphonon_cross_section_at_300_K_cm²": {"HSE06": 3.4e-17, "DD-r²SCAN": 3.7e-17, "HISS": 4.8e-17}, "its_range_among_the_hybrids_in_decades": 0.1, "in_HSE06": {"coupling_eV_per_u½Å": 0.0086, "coupling_taken_at": "Zn_In–Zn_In(-2)", "Sommerfeld_factor_at_300_K": 0.035, "coefficient_at_300_K_cm³_per_s": 8.6e-10, "cross_section_cm²": {"150 K": 1.7e-17, "450 K": 4.2e-17}, "its_activation_energy_near_300_K_eV": 0.02}}, "hole_capture": {"reaction": "Zn_In–Zn_In(-2) + h⁺ → Zn_In–Zn_In(-1)", "centre": "attractive", "energy_released_eV": {"HSE06": 1.41, "DD-r²SCAN": 1.97, "HISS": 1.93, "r²SCAN": 1.01}, "barrier_rests_on_an_extended_curve_in": "HISS and r²SCAN", "Marcus's_barrier_eV": {"HSE06": 0.05, "DD-r²SCAN": 0.15, "HISS": 0.07, "r²SCAN": 0.14}, "emitted_light_eV": {"HSE06": 0.68, "DD-r²SCAN": 1.03, "HISS": 0.75, "r²SCAN": 0.56}, "its_width_at_0_K_eV": {"HSE06": 0.33, "DD-r²SCAN": 0.34, "r²SCAN": 0.34}, "absorbed_light_that_frees_the_carrier_eV": {"DD-r²SCAN": 3.32, "HISS": 3.4, "r²SCAN": 1.54}, "doubts_on_the_cross_section": "With the coupling at Zn_In–Zn_In(-2) instead, HSE06 gives 1.2e-16 cm². An attractive centre often captures much faster through its hydrogen-like states. A value over 8.5e-15 cm² passes what s-wave scattering allows at 300 K, so it only shows that the capture is very fast.", "direct_multiphonon_cross_section_at_300_K_cm²": {"HSE06": 5.9e-15, "DD-r²SCAN": 8.7e-18, "HISS": 1.8e-13}, "its_range_among_the_hybrids_in_decades": 4.3, "in_HSE06": {"coupling_eV_per_u½Å": 0.027, "coupling_taken_at": "Zn_In–Zn_In(-1)", "Sommerfeld_factor_at_300_K": 65.0, "coefficient_at_300_K_cm³_per_s": 3.1e-08, "cross_section_cm²": {"150 K": 5.9e-15, "450 K": 8.9e-15}, "its_activation_energy_near_300_K_eV": 0.02}}, "agreement_between_methods": {"the_level_lies": {"in the gap's upper half": "HSE06, DD-r²SCAN, HISS and r²SCAN"}, "the_lower_barrier_on_the_curves_is": {"the electron's": "HSE06, DD-r²SCAN, HISS and r²SCAN"}, "the_electron's_capture_is": {"not inverted": "HSE06", "inverted": "DD-r²SCAN, HISS and r²SCAN"}, "the_hole's_capture_is": {"inverted": "HSE06, DD-r²SCAN, HISS and r²SCAN"}, "range_of_λ_among_the_hybrids_as_percent_of_its_mean": 31}, "atoms_in_HSE06": {"orbital_that_takes_the_carrier": "By Löwdin's projections at x = 0.5 and one k-point, which can make like atoms differ, it has 53% on O2 (mostly p), 18% on O11 (mostly p) and 6% on O4 (mostly p), and 1% on the half of the atoms that is furthest from the defect.", "bonds_and_near_distances_that_change_most_Å_from_-1_to_-2": ["O2–Zn2 2.585 → 2.125", "O2–O11 2.53 → 2.81", "O1–Zn2 2.049 → 2.248", "O5–Zn1 2.122 → 2.310", "In2–O2 2.248 → 2.147", "In1–O2 2.254 → 2.166", "O4–Zn2 2.117 → 2.200"], "columns": "atom | place at x = 0, in Å from the defect's middle | move to x = 1, in Å | moments at x = 0 and 1, in μB | Bader charges likewise", "nearest_atoms": ["Zn1 | 0.02 -1.39 1.51 | -0.09 0.12 -0.11 | 0.01 0.00 | 1.39 1.37", "Zn2 | -0.02 1.39 -1.51 | -0.04 -0.19 0.16 | 0.01 0.00 | 1.37 1.38", "O1 | 0.93 2.69 -2.77 | -0.02 -0.03 0.01 | 0.00 0.00 | -1.31 -1.31", "O2 | -1.07 -0.34 0.10 | 0.06 0.16 -0.15 | 0.71 0.00 | -0.87 -1.30", "O3 | 0.91 -2.42 -0.04 | -0.01 0.00 0.00 | 0.00 0.00 | -1.31 -1.31", "O4 | -1.40 0.29 -2.69 | -0.01 -0.03 -0.14 | 0.04 0.00 | -1.29 -1.31", "O5 | 1.36 -2.51 2.71 | 0.01 0.00 0.00 | 0.00 0.00 | -1.31 -1.31", "O6 | -1.46 2.54 -0.46 | -0.03 0.05 0.03 | 0.00 0.00 | -1.30 -1.31", "O7 | 1.28 2.21 -0.02 | 0.00 0.01 0.02 | 0.00 0.00 | -1.30 -1.31", "O8 | 1.34 -0.07 -2.36 | 0.01 -0.03 -0.02 | 0.01 0.00 | -1.31 -1.31", "O9 | 1.29 0.26 2.26 | 0.00 0.01 0.00 | 0.00 0.00 | -1.31 -1.31", "O10 | -1.41 -2.90 2.27 | -0.01 0.02 -0.01 | 0.00 0.00 | -1.31 -1.31", "O11 | -1.50 -0.11 2.59 | 0.01 0.02 0.13 | 0.17 0.00 | -1.23 -1.32", "In1 | -2.26 1.29 1.10 | 0.06 -0.08 0.01 | 0.00 0.00 | 1.97 1.96", "In2 | -2.63 -0.96 -1.40 | 0.09 0.04 0.03 | 0.01 0.00 | 1.97 1.96"]}, "curves_in_HSE06": {"columns": "x | Q in u½Å | the cell's energy in eV above its own minimum, of Zn_In–Zn_In(-1) | of Zn_In–Zn_In(-2). Brackets mark a point that the curve leaves out, as one charge's electrons are changing their state there or before it, and a dash one that wasn't obtained.", "points": ["-1.63 | -5.58 | 2.625 | (5.705)", "-1.23 | -4.21 | 1.418 | (4.320)", "-0.83 | -2.86 | 0.619 | 3.065", "-0.45 | -1.53 | 0.169 | 1.980", "0.00 | 0.00 | 0.000 | 0.987", "0.25 | 0.86 | 0.046 | 0.573", "0.50 | 1.72 | 0.167 | 0.265", "0.75 | 2.58 | 0.327 | 0.070", "1.00 | 3.43 | 0.515 | 0.000", "1.36 | 4.67 | 0.907 | 0.172", "1.66 | 5.69 | (1.447) | 0.649", "1.92 | 6.60 | – | 1.462", "2.16 | 7.42 | – | 2.678"]}, "host_crystal": {"primitive_cell_Å": ["5.0785 5.0785 5.0785", "5.0785 -5.0785 -5.0785", "-5.0785 5.0785 -5.0785"], "supercell_matrix": [[-1, 1, 0], [-1, -1, -2], [-1, -2, -1]], "nearest_image_Å": 14.4, "means_over_directions_in_r²SCAN": {"optical_permittivity": 4.31, "static_permittivity": 10.5, "mean_longitudinal_optical_phonon_meV": 70}, "masses_of_one_band_and_valley_in_HSE06": {"electron": {"density_of_states": 0.22, "harmonic_mean": 0.22}, "hole": {"density_of_states": 5.0, "harmonic_mean": 4.4}}}, "notes_on_the_results": {"notes_with_values_in_HSE06_unless_they_name_another_method": ["Zn_In–Zn_In(-1) is never the lowest charge (a negative U), by at least 0.30 eV: 0 and -2 are equal at 1.70 eV from the valence band's edge, though their lowest states and its own aren't all on one kind of site.", "In the search for starts this pair at -2 lay above its separated parts at every Fermi level, so there it isn't bound, and would last only while they can't move.", "In HISS the carrier changes its orbital on the defect between the minima. The curves keep to one orbital, so barriers beyond that change are less sure.", "In r²SCAN an atom ended over 0.25 Å from its start, so the values are for another structure than HSE06's."]}, "run_times": ["HSE06 relaxation and search for lower electronic states in our DFT code, 3 runs (160 atoms): 23 to 35 s each on one H100.", "HSE06 in our DFT code: both charges' relaxations, the points of both curves, and the searches for lower electronic states (160 atoms): 225 s on one H100.", "HSE06 relaxation of the perfect supercell, and band edges in the primitive cell, in our DFT code (160 atoms): 18 s on one H200.", "HSE06 electron–phonon couplings with the band edges in our DFT code (160 atoms): 259 s on one H100.", "DD-r²SCAN in our DFT code: both charges' relaxations, the points of both curves, and the searches for lower electronic states (160 atoms): 338 s on one H100.", "DD-r²SCAN relaxation of the perfect supercell, and band edges in the primitive cell, in our DFT code (160 atoms): 17 s on one H100.", "HISS in our DFT code: both charges' relaxations, the points of both curves, and the searches for lower electronic states (160 atoms): 347 s on one H100.", "HISS relaxation of the perfect supercell, and band edges in the primitive cell, in our DFT code (160 atoms): 38 s on one H200.", "r²SCAN in our DFT code: both charges' relaxations, the points of both curves, and the searches for lower electronic states (160 atoms): 1,047 s on 32 vCPUs (AMD EPYC 9755).", "r²SCAN relaxation of the perfect supercell, and band edges in the primitive cell, in our DFT code (160 atoms): 28 s on 32 vCPUs (AMD EPYC)."]}